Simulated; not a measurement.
{"formula": "(NH4)2PdCl6", "space_group": "P2_1/c", "property": "spin–orbit splittings at the band edges", "method": {"name": "r²SCAN with spin–orbit coupling", "program": "dft", "known_error": "In our tests on 11 semiconductors with no atom heavier than tellurium, r²SCAN's split-off energies were typically 5% under the measured ones (in Carrier and Wei, arXiv:cond-mat/0403409), while its gaps are usually too narrow, and its spin splittings have had only one test against measurement (Sakano et al., arXiv:1205.3005)."}, "notes": ["The bands, and so the gap, were made self-consistent with spin–orbit coupling, with no atom moved.", "The crystal has an inversion, which with time reversal keeps every level twofold, so no band's spins are split."], "caution": "The crystal's structure or ground state is in some doubt; see the notes after the results.", "structure": {"cell": {"a": 6.815, "b": 6.818, "c": 12.002, "beta": 124.51}, "sites": [["N", "4e", 0.2513, 0.0001, 0.7501], ["H", "4e", 0.0997, 0.5565, 0.1656], ["H", "4e", 0.2318, 0.1483, 0.7557], ["H", "4e", 0.28, 0.5676, 0.3347], ["H", "4e", 0.3942, 0.5229, 0.2444], ["Pd", "2a", 0, 0, 0], ["Cl", "4e", 0.2204, 0.2408, 0.4982], ["Cl", "4e", 0.237, 0.003, 0.2355], ["Cl", "4e", 0.2593, 0.7222, 0.5]], "relaxed_in": "r²SCAN+rVV10", "starting_structure": "a calculated one from the Materials Project"}, "values": {"r²SCAN_gap_without_the_coupling_eV": 1.29, "r²SCAN_gap_with_the_coupling_eV": 1.28, "valence_top_at": "Γ", "conduction_bottom_at": "Γ", "valence_spin_splitting_meV": 0, "valence_spin_splitting_coefficient_α_eV_Å": 0, "conduction_spin_splitting_meV": 0, "conduction_spin_splitting_coefficient_α_eV_Å": 0}, "ground_state": {"method": "r²SCAN+rVV10", "program": "dft", "energy_above_hull_meV_per_atom": 0, "magnetic_order": "none"}, "notes_on_the_results": {"notes": ["Without the coupling, neither edge is a threefold level that lies clear of the other bands, so no split-off energy is given.", "The remaining notes are on the crystal's structure and ground state.", "In our tests on crystals of molecules, so narrow a gap in r²SCAN+rVV10 was typically 25 to 40% narrower than HSE06's."]}, "run_times": {"this_property": ["r²SCAN single point (34 atoms, 24 k-points): 14 s on 4 vCPUs (AMD EPYC).", "r²SCAN single point (34 atoms, 90 k-points): 12 s on 16 vCPUs (AMD EPYC).", "r²SCAN single point with band energies, 2 runs (34 atoms, 24 k-points): 6 s (bands at 5 k-points) and 16 s (bands at 72 k-points) on 16 vCPUs (AMD EPYC).", "r²SCAN+SOC single point with band energies (34 atoms, 24 k-points, with a search for the band edges over many further k-points): 21 s on 16 vCPUs (AMD EPYC).", "Together these used 16 vCPU-minutes."]}}